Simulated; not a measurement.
{"formula": "Hf3Co2Ni3", "space_group": "P-62m", "property": "relaxed structure and formation energy", "method": {"name": "r²SCAN", "program": "dft", "known_error": "On alloys and other crystals with few anions or none in our tests, it missed measured formation enthalpies by 0.05 eV per atom and volumes by 1.5% on average. Its competing phases and elements may have used any of our builds. Put on one zero, their energies agreed within 0.13 meV per atom in nine of ten, but about one magnetic run in fifty ended in another state."}, "notes": ["A learned potential took the relaxation's first steps, and DFT finished it. No distortion of lower symmetry was looked for, except any that an order of spins or orbitals brings, so the crystal may be unstable against one.", "The values with spin–orbit coupling rest on a further run, with no atom moved. All the others leave it out.", "The hull is built from a list of measured and predicted phases of these elements, in the same method. Most of those were relaxed by a learned potential and then loosely by DFT, which in a few left the potential's cell as it was.", "In our tests the cohesive energies of 22 transition metals missed by 0.4 eV per atom on average, and a compound carries its elements' errors in proportion.", "The states at the Fermi level are averaged over about 0.1 eV.", "The formation energy is relative to hcp Hf, ferromagnetic fcc Co (lower in r²SCAN than its usual form) and ferromagnetic fcc Ni.", "Our list of phases has no other structure of this formula, so none was compared.", "r²SCAN puts the magnetic metals Cr, Fe and Co too low in energy beside many of their compounds, so one that has been made can seem unstable, most of all where that element is among its competing phases. In our tests, the formation energies of CoSb, Co₂P, Zr₂Co, HfCo₂, FeGe, FeSi and Cr₃Si lay about 0.1 to 0.2 eV per atom above measured ones, but those of Pt's alloys with Cr or Fe (CrPt₃, FePt, FePt₃ and Fe₃Pt) lay about as far below."], "structure": {"cell": {"a": 6.309, "c": 3.344}, "sites": [["Hf", "3f", 0.3837, 0, 0], ["Co", "2d", "1/3", "2/3", 0.5], ["Ni", "3g", 0.7734, 0, 0.5]], "relaxed_in": "r²SCAN", "before_relaxation": {"source": "a calculated one from the Alexandria database", "space_group": "P-62m", "cell": {"a": 6.362, "c": 3.368}, "sites": [["Hf", "3f", 0.3838, 0, 0], ["Co", "2d", "1/3", "2/3", 0.5], ["Ni", "3g", 0.7719, 0, 0.5]]}}, "values": {"formation_energy_eV_per_atom": -0.282, "energy_above_hull_meV_per_atom": 175, "cohesive_energy_eV_per_atom": 5.59, "band_gap_eV": 0.0, "states_at_fermi_level_per_eV_per_atom": 0.63, "unenhanced_sommerfeld_coefficient_mJ_per_K2_per_mol_of_atoms": 1.49, "density_g_per_cm3": 11.95, "volume_Å3_per_atom": 14.41, "magnetic_order": "none", "formation_energy_with_spin_orbit_eV_per_atom": -0.29, "band_gap_with_spin_orbit_eV": 0.0, "states_at_fermi_level_with_spin_orbit_per_eV_per_atom": 0.66, "dimensions_of_bonding": 3, "is_polar": false, "nearest_neighbours_Å": {"Ni–Ni": 2.48, "Co–Ni": 2.51, "Hf–Co": 2.58}, "neighbours": {"Hf": "4 Co at 2.58 Å, 6 Ni (4 at 2.69 and 2 at 2.97 Å) and 6 Hf (2 at 3.34 and 4 at 3.40 Å)", "Co": "3 Ni at 2.51 Å and 6 Hf at 2.58 Å", "Ni": "2 Ni at 2.48 Å, 2 Co at 2.51 Å and 6 Hf (4 at 2.69 and 2 at 2.97 Å)"}, "shortest_distances_of_other_pairs_Å": {"Co–Co": 3.34}, "lowest_mixture_of_other_formulas": [{"formula": "HfCo", "space_group": "Pm-3m", "share_of_atoms": 0.5, "formation_energy_eV_per_atom": -0.412, "structure_is_from": "the Materials Project"}, {"formula": "HfNi3", "space_group": "P6_3/mmc", "share_of_atoms": 0.5, "formation_energy_eV_per_atom": -0.501}], "energy_above_that_mixture_meV_per_atom": 175}, "notes_on_the_results": {"notes": ["No lower state came from starting with parallel or opposed spins."]}, "run_times": {"relaxation_and_ground_state": ["The learned potential PET-OMat, first guess at the structure, which DFT may not use (8 atoms): 8 s on 4 vCPUs (AMD EPYC).", "r²SCAN single point, 8 runs (8 atoms): from 23 s (588 k-points, light settings) to 58 s (588 k-points, spin-polarised, light settings) on 4 vCPUs (Intel Xeon), summing to 5.5 min.", "r²SCAN single point, 4 runs (16 atoms, spin-polarised, light settings): from 31 s (288 k-points) to 69 s (294 k-points) on 16 vCPUs, summing to 3.2 min.", "r²SCAN relaxation (8 atoms, 396 k-points, 6 steps): 45 s on 4 vCPUs (Intel Xeon).", "r²SCAN relaxation (8 atoms, 960 k-points, 7 steps): 28 s on 16 vCPUs (Intel Xeon).", "r²SCAN single point with band energies (8 atoms, 588 k-points, bands at 196 k-points): 76 s on 4 vCPUs (Intel Xeon).", "r²SCAN single point with density of states (8 atoms, 225 k-points, 1,800-point k-mesh for the density of states): 42 s on 4 vCPUs (Intel Xeon).", "r²SCAN+SOC single point with density of states (8 atoms, 225 k-points, 1,800-point k-mesh for the density of states): 23 s on 16 vCPUs (AMD EPYC).", "Together these used 98 vCPU-minutes."]}}